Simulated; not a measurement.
{"material": "amorphous BaTiO₃ on 4H-SiC", "family": "amorphous insulators on GaN and silicon carbide", "design": {"channel": "4H-SiC", "host": "Ba", "guest": "Ti", "share": 0.5, "nitrogen": 0}, "what": "one cell of amorphous BaTiO₃", "formula": "Ba20Ti20O60", "method": "Quenched from the melt with the learned potential PET-MAD, which also gave the vibrations, and relaxed with its cell in r²SCAN (our DFT code). The gap with vibrations is from one snapshot, so its difference from the gap at rest is noisy. A gap is at Γ. It passes over one filled level for every 20 anions, and up to as many empty ones that are spread over fewer than ten atoms. The optical permittivity is from r²SCAN in VASP.", "check_against_measurements": {"summary": "Barriers for holes were compared with 18 photoemission values from three groups, mostly of simple oxides on GaN. A change of insulator within one group's values was 0.63 eV off, against 1.03 eV for predicting no change, but among the metal oxides alone it was hardly better than predicting no change. Barriers for electrons failed the same check (1.6 eV off, no better than no change), and oxynitrides, the interface's own dipole and the other properties are unchecked.", "properties": {"barrier for holes": {"bar": "missed, with an error in a change of 0.63 eV, where 0.5 was allowed and predicting no change gives 1.03", "least_change_taken_as_resolved": "0.65 eV"}}, "failed": {"barrier for electrons": "an error in a change of 1.63 eV, against a bar of 0.50 and 1.60 for predicting no change"}}, "known_limit": "Against 12 measured cases on GaN and SiC, ten of this method's conduction edges were within about 0.8 eV, as often high as low. MgO's was about 3 eV too low, and that of an oxide of Al and Ti 1.5 eV too high. So a change in the barrier for electrons between insulators was no better than predicting none.", "caveats": ["By our own rule, a cell is partly crystallised if its cations' strongest Bragg peak is over half a perfect crystal's. Glassy ones have 0.15 to 0.4 of it, and some lie between.", "The hybrid's gaps of these glasses can miss those of real films by about 2 eV either way. Silica's is 9.9 eV against a measured 8.9 (Afanas'ev and Stesmans, 2000), and MgO's barriers on GaN are 2.3 eV for holes and 0.1 for electrons, against a measured 1.2 and 2.8 (Supardan and colleagues, 2019)."], "quench_ps": 13.8, "partly_crystallised": false, "density_g_cm3": 4.256, "optical_permittivity_zz": 3.411, "gap_ev": {"r2scan": 3.759, "hse06": 5.0, "dielectric_dependent_pbe0": 6.189, "dielectric_dependent_pbe0_with_vibrations": 6.001}, "cations": {"Ba": {"anions_around": 6.55, "median_bond_angstrom": 2.777}, "Ti": {"anions_around": 4.45, "median_bond_angstrom": 1.848}}, "largest_force_left_ev_angstrom": 0.047, "structure_from_learned_potential": {"lattice_angstrom": [[12.214, 0.0, 0.0], [0.0, 12.214, 0.0], [0.0, 0.0, 12.214]], "sites_fractional": [["O", 0.1902, 0.3155, 0.6561], ["Ba", 0.5685, 0.2688, 0.75], ["Ba", 0.3274, 0.0153, 0.1949], ["O", 0.9127, 0.8846, 0.8743], ["Ba", 0.4397, 0.5374, 0.9169], ["O", 0.9589, 0.9042, 0.6269], ["Ti", 0.6192, 0.9763, 0.6901], ["Ba", 0.6286, 0.7328, 0.8257], ["O", 0.7445, 0.8926, 0.7092], ["Ti", 0.529, 0.7986, 0.0784], ["Ti", 0.2004, 0.8952, 0.4241], ["O", 0.3132, 0.2173, 0.2896], ["O", 0.8424, 0.6293, 0.1216], ["O", 0.2461, 0.1417, 0.8507], ["O", 0.4821, 0.8741, 0.193], ["Ba", 0.7514, 0.2113, 0.2249], ["O", 0.2972, 0.7051, 0.2455], ["O", 0.7016, 0.6095, 0.5022], ["Ba", 0.4818, 0.1199, 0.4473], ["O", 0.4437, 0.7432, 0.9763], ["O", 0.9862, 0.466, 0.7818], ["Ba", 0.1709, 0.5342, 0.7072], ["O", 0.1905, 0.2221, 0.0671], ["O", 0.7846, 0.1466, 0.4283], ["O", 0.6281, 0.8838, 0.9988], ["O", 0.03, 0.4533, 0.0088], ["O", 0.6568, 0.1166, 0.6274], ["O", 0.3401, 0.9366, 0.4142], ["O", 0.0343, 0.2439, 0.8827], ["Ti", 0.695, 0.4081, 0.974], ["Ti", 0.8861, 0.8244, 0.7463], ["Ti", 0.2516, 0.329, 0.362], ["O", 0.355, 0.3547, 0.4723], ["O", 0.2235, 0.4588, 0.285], ["O", 0.5784, 0.9303, 0.5529], ["O", 0.5061, 0.913, 0.7629], ["Ti", 0.1763, 0.7642, 0.1629], ["O", 0.6195, 0.6954, 0.1424], ["Ba", 0.3953, 0.8248, 0.605], ["Ti", 0.7815, 0.6332, 0.3852], ["O", 0.2345, 0.853, 0.0692], ["O", 0.9152, 0.5824, 0.4104], ["O", 0.1171, 0.0803, 0.2412], ["Ti", 0.4735, 0.559, 0.6567], ["Ba", 0.1115, 0.1223, 0.682], ["O", 0.1861, 0.7816, 0.5252], ["Ti", 0.7685, 0.1993, 0.5666], ["Ti", 0.7138, 0.571, 0.1372], ["Ba", 0.792, 0.8455, 0.1499], ["O", 0.447, 0.5262, 0.2615], ["Ti", 0.3286, 0.3172, 0.6164], ["Ti", 0.0641, 0.1724, 0.138], ["O", 0.6426, 0.0768, 0.8415], ["Ba", 0.8093, 0.5133, 0.6502], ["O", 0.6023, 0.5343, 0.7248], ["O", 0.6667, 0.5532, 0.9766], ["Ti", 0.6032, 0.0371, 0.9806], ["Ti", 0.0285, 0.9524, 0.1994], ["O", 0.5634, 0.2493, 0.2991], ["O", 0.4039, 0.1938, 0.633], ["O", 0.1879, 0.6066, 0.903], ["O", 0.4688, 0.0783, 0.0257], ["Ti", 0.18, 0.509, 0.0042], ["Ba", 0.4468, 0.2925, 0.1369], ["O", 0.018, 0.8178, 0.1294], ["O", 0.125, 0.9935, 0.4987], ["Ba", 1.0, 0.147, 0.414], ["O", 0.4095, 0.6604, 0.7398], ["Ba", 0.5193, 0.7261, 0.3463], ["Ba", 0.7964, 0.9241, 0.4815], ["Ti", 0.1859, 0.2499, 0.9198], ["Ba", 0.3258, 0.9344, 0.8886], ["Ba", 0.8596, 0.0903, 0.8906], ["Ba", 0.571, 0.4298, 0.4155], ["O", 0.8293, 0.6926, 0.7791], ["O", 0.7081, 0.3341, 0.5784], ["O", 0.3964, 0.4293, 0.6946], ["O", 0.0413, 0.7384, 0.7268], ["Ba", 0.0067, 0.4786, 0.2545], ["O", 0.7168, 0.087, 0.0592], ["O", 0.9732, 0.2625, 0.2052], ["Ti", 0.0989, 0.8427, 0.6393], ["O", 0.8992, 0.1771, 0.6307], ["O", 0.7048, 0.5419, 0.2864], ["O", 0.1196, 0.3066, 0.4104], ["O", 0.1975, 0.9163, 0.7177], ["Ba", 0.9846, 0.6885, 0.9509], ["O", 0.565, 0.3476, 0.9503], ["O", 0.9896, 0.0547, 0.0799], ["O", 0.1482, 0.8722, 0.2808], ["O", 0.2312, 0.3919, 0.904], ["Ti", 0.9645, 0.3812, 0.8928], ["O", 0.752, 0.7769, 0.3443], ["O", 0.7265, 0.4069, 0.1171], ["Ti", 0.3143, 0.5569, 0.2168], ["O", 0.8145, 0.3505, 0.8937], ["O", 0.9158, 0.9673, 0.286], ["O", 0.318, 0.4923, 0.0775], ["O", 0.1418, 0.6156, 0.1216], ["O", 0.4617, 0.6156, 0.5224]]}, "structure_after_r2scan": {"lattice_angstrom": [[11.978, 0.418, 0.028], [0.418, 11.806, -0.074], [0.028, -0.074, 12.884]], "sites_fractional": [["O", 0.1804, 0.3526, 0.647], ["Ba", 0.5291, 0.2575, 0.7418], ["Ba", 0.3145, 0.0178, 0.1803], ["O", 0.9199, 0.8897, 0.8579], ["Ba", 0.4334, 0.5493, 0.9105], ["O", 0.9543, 0.9221, 0.6273], ["Ti", 0.6272, 0.9759, 0.7072], ["Ba", 0.647, 0.7293, 0.8346], ["O", 0.7445, 0.8686, 0.6989], ["Ti", 0.5362, 0.8022, 0.0807], ["Ti", 0.1957, 0.8959, 0.4149], ["O", 0.3373, 0.2139, 0.2729], ["O", 0.8348, 0.6111, 0.103], ["O", 0.2621, 0.1272, 0.8553], ["O", 0.4786, 0.8746, 0.1907], ["Ba", 0.7699, 0.1863, 0.2273], ["O", 0.2871, 0.6967, 0.2394], ["O", 0.7766, 0.5492, 0.4975], ["Ba", 0.4784, 0.1209, 0.4302], ["O", 0.4559, 0.7563, 0.9739], ["O", 0.9913, 0.4724, 0.8029], ["Ba", 0.1752, 0.5544, 0.7142], ["O", 0.183, 0.1977, 0.0712], ["O", 0.7914, 0.1439, 0.4579], ["O", 0.6481, 0.884, 0.0222], ["O", 0.0364, 0.4404, 0.0159], ["O", 0.728, 0.1078, 0.6867], ["O", 0.3391, 0.9269, 0.4035], ["O", 0.0458, 0.2355, 0.8763], ["Ti", 0.6869, 0.3941, 0.9698], ["Ti", 0.9006, 0.8194, 0.7386], ["Ti", 0.2816, 0.3278, 0.3525], ["O", 0.3906, 0.354, 0.4462], ["O", 0.2074, 0.4505, 0.2814], ["O", 0.5774, 0.9865, 0.5752], ["O", 0.5145, 0.894, 0.7596], ["Ti", 0.164, 0.7642, 0.1604], ["O", 0.6066, 0.6804, 0.1487], ["Ba", 0.4031, 0.8427, 0.5987], ["Ti", 0.7764, 0.6337, 0.3852], ["O", 0.2214, 0.8475, 0.068], ["O", 0.9068, 0.6721, 0.3375], ["O", 0.1059, 0.0867, 0.2539], ["Ti", 0.4689, 0.5636, 0.6528], ["Ba", 0.1341, 0.1494, 0.6816], ["O", 0.1899, 0.7843, 0.5129], ["Ti", 0.7759, 0.2053, 0.5881], ["Ti", 0.7075, 0.5535, 0.1331], ["Ba", 0.7879, 0.8134, 0.1982], ["O", 0.4346, 0.5025, 0.2643], ["Ti", 0.3063, 0.3241, 0.575], ["Ti", 0.0569, 0.1832, 0.1547], ["O", 0.6199, 0.0607, 0.8484], ["Ba", 0.8069, 0.4809, 0.6773], ["O", 0.589, 0.5407, 0.738], ["O", 0.6599, 0.5452, 0.9765], ["Ti", 0.5977, 0.0381, 0.9872], ["Ti", 0.0102, 0.9619, 0.2099], ["O", 0.586, 0.2354, 0.3009], ["O", 0.3654, 0.1906, 0.6136], ["O", 0.1908, 0.6012, 0.912], ["O", 0.4584, 0.0702, 0.0307], ["Ti", 0.1849, 0.4975, 0.0054], ["Ba", 0.4816, 0.2873, 0.1342], ["O", 0.0018, 0.8268, 0.1361], ["O", 0.117, 0.9973, 0.495], ["Ba", 0.0066, 0.1842, 0.4274], ["O", 0.376, 0.6606, 0.7275], ["Ba", 0.4821, 0.7203, 0.3357], ["Ba", 0.7908, 0.9256, 0.4923], ["Ti", 0.1925, 0.2313, 0.9316], ["Ba", 0.3198, 0.9068, 0.8786], ["Ba", 0.8422, 0.1005, 0.874], ["Ba", 0.5948, 0.417, 0.4166], ["O", 0.8526, 0.6848, 0.783], ["O", 0.6686, 0.3218, 0.5953], ["O", 0.3938, 0.429, 0.6511], ["O", 0.0533, 0.7479, 0.7042], ["Ba", 0.9914, 0.5055, 0.2289], ["O", 0.6917, 0.1296, 0.0463], ["O", 0.9739, 0.2851, 0.231], ["Ti", 0.1024, 0.8611, 0.6214], ["O", 0.9117, 0.2512, 0.6192], ["O", 0.7235, 0.5371, 0.279], ["O", 0.197, 0.2749, 0.4532], ["O", 0.2036, 0.9261, 0.6989], ["Ba", 0.9766, 0.6939, 0.9538], ["O", 0.5578, 0.3455, 0.93], ["O", 0.967, 0.0771, 0.1058], ["O", 0.1366, 0.8724, 0.2791], ["O", 0.2431, 0.3721, 0.9169], ["Ti", 0.9712, 0.3785, 0.8996], ["O", 0.6909, 0.7693, 0.3797], ["O", 0.701, 0.3891, 0.1115], ["Ti", 0.3033, 0.5423, 0.2124], ["O", 0.8199, 0.3457, 0.8969], ["O", 0.8921, 0.9766, 0.2901], ["O", 0.324, 0.4829, 0.0775], ["O", 0.1361, 0.613, 0.1169], ["O", 0.4899, 0.631, 0.5309]]}, "run_times": ["r²SCAN and HSE06 on the channel's crystal in our DFT code (8 atoms): 8 s on 16 vCPUs (Intel Xeon).", "melt, quench and vibrations of the glass with PET-MAD, 6 runs (100 atoms): 1,839 to 3,179 s each on 4 vCPUs (AMD EPYC).", "r²SCAN relaxation of the glass in our DFT code, 6 runs (100 atoms): 161 to 1,033 s each on 16 vCPUs (AMD EPYC, Intel Xeon).", "levels of the glass in our DFT code, once with HSE06 and twice with dielectric-dependent PBE0, 6 runs (100 atoms): 462 to 707 s each on 16 vCPUs (AMD EPYC, Intel Xeon).", "melt and quench of the insulator on the channel with PET-MAD, 10 runs (270 atoms): 607 to 2,764 s each on 16 vCPUs (AMD EPYC, Intel Xeon).", "r²SCAN relaxation of the stack in our DFT code, 10 runs (366 atoms): 213 to 989 s each on 16 vCPUs (AMD EPYC, Intel Xeon)."]}